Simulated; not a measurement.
{"formula": "Rb2TlBi", "space_group": "P2_1/m", "property": "effective masses", "method": {"name": "r²SCAN+rVV10 without spin–orbit coupling or phonons, as the bare bands' conductivity masses, averaged over each edge's carriers at 300 K", "program": "The DFT code and BoltzTraP2 26.3.1", "known_error": "In our tests on two lead chalcogenides, of whose gaps spin–orbit coupling takes much, masses without it were about four times the measured ones or more."}, "notes": ["A carrier's mass is the harmonic mean over directions.", "The distance to the next band is the least at one k-point, among the states within 0.1 eV of the edge.", "Coordinates of k are in the reciprocal axes of the conventional cell.", "The remaining notes are on the crystal's structure and ground state.", "The ground state's two gaps alone don't show whether spin–orbit coupling has inverted the bands.", "Without spin–orbit coupling, the gap in r²SCAN+rVV10 of a compound of Pb, Bi or Po can be far wider than the real one, as it is in PbTe and Bi₂Te₃.", "With spin–orbit coupling a gap in r²SCAN+rVV10 is usually too narrow, unless the bands are inverted, so it needn't be nearer the real one than the gap without."], "caution": "Some of these results are doubtful; see the notes after them.", "structure": {"cell": {"a": 7.432, "b": 4.839, "c": 10.586, "beta": 109.92}, "sites": [["Rb", "2e", 0.2158, 0.25, 0.428], ["Rb", "2e", 0.7266, 0.25, 0.9256], ["Tl", "2e", 0.6442, 0.25, 0.2837], ["Bi", "2e", 0.1494, 0.25, 0.7839]], "relaxed_in": "r²SCAN+rVV10", "starting_structure": "a guess, made by putting other elements into another crystal's structure, and relaxing or resizing it with learned potentials"}, "values": {"electron_mass_mₑ": 0.19, "electron_masses_by_direction_mₑ": {"along b": 0.09, "at 19° from [10−1]": 0.23, "at 2° from [101]": 2.4}, "electron_density_of_states_mass_mₑ": 0.42, "effective_density_of_conduction_states_at_300_K_per_cm3": 6.8e+18, "conduction_bottom_at": "zone-boundary point k = (0.5, 0, −0.5)", "distance_to_the_next_conduction_band_eV": 0.28, "hole_mass_mₑ": 1.1, "hole_masses_by_direction_mₑ": {"at 20° from a": 0.51, "along b": 1.3, "at 20° from the normal to the ab plane": 6.9}, "hole_density_of_states_mass_mₑ": 3.0, "effective_density_of_valence_states_at_300_K_per_cm3": 1.3e+20, "valence_top_at": "near k = (0.32, 0.04, −0.03)", "distance_to_the_next_valence_band_eV": 0.03}, "ground_state": {"method": "r²SCAN+rVV10", "program": "dft", "energy_above_hull_meV_per_atom": 0, "magnetic_order": "none"}, "notes_on_the_results": {"notes": ["Spin–orbit coupling, which is left out, takes much of HSE06's gap, so the real masses may be far from these, and even several times lighter.", "Spin–orbit coupling may invert these bands, which would make these masses false."]}, "run_times": {"this_property": ["r²SCAN+rVV10 single point with band energies, 6 runs (8 atoms, 72 k-points): from 8 s (bands at 48 k-points) to 16 s (bands at 320 k-points) on 16 vCPUs, summing to 64 s.", "r²SCAN+rVV10 single point with band energies (8 atoms, 72 k-points, bands at 1 k-point): 24 s on 4 vCPUs (Intel Xeon).", "BoltzTraP2, band interpolation and Boltzmann transport (8 atoms, 6 bands, 786 irreducible k-points): 29 s on 4 vCPUs (AMD EPYC).", "Together these used 21 vCPU-minutes."]}}